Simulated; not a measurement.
{"formula": "HfZn", "space_group": "Cmcm", "property": "relaxed structure and formation energy", "method": {"name": "r²SCAN", "program": "dft", "known_error": "On alloys and other crystals with few anions or none in our tests, it missed measured formation enthalpies by 0.05 eV per atom and volumes by 1.5% on average. Its competing phases and elements may have used any of our builds. Put on one zero, their energies agreed within 0.13 meV per atom in nine of ten, but about one magnetic run in fifty ended in another state."}, "notes": ["A learned potential took the relaxation's first steps, and DFT finished it. No distortion of lower symmetry was looked for, except any that an order of spins or orbitals brings, so the crystal may be unstable against one.", "The values with spin–orbit coupling rest on a further run, with no atom moved. All the others leave it out.", "The hull is built from a list of measured and predicted phases of these elements, in the same method. Most of those were relaxed by a learned potential and then loosely by DFT, which in a few left the potential's cell as it was.", "In our tests the cohesive energies of 22 transition metals missed by 0.4 eV per atom on average, and a compound carries its elements' errors in proportion.", "The states at the Fermi level are averaged over about 0.1 eV.", "The formation energy is relative to hcp Hf and hcp Zn."], "structure": {"cell": {"a": 3.295, "b": 10.712, "c": 4.105}, "sites": [["Hf", "4c", 0, 0.1645, 0.25], ["Zn", "4c", 0, 0.4318, 0.25]], "relaxed_in": "r²SCAN", "before_relaxation": {"source": "a calculated one from the Alexandria database", "space_group": "Cmcm", "cell": {"a": 3.281, "b": 10.838, "c": 4.164}, "sites": [["Hf", "4c", 0, 0.1671, 0.25], ["Zn", "4c", 0, 0.4316, 0.25]]}}, "values": {"formation_energy_eV_per_atom": -0.22, "energy_above_hull_meV_per_atom": 26, "cohesive_energy_eV_per_atom": 4.14, "band_gap_eV": 0.0, "states_at_fermi_level_per_eV_per_atom": 0.77, "unenhanced_sommerfeld_coefficient_mJ_per_K2_per_mol_of_atoms": 1.81, "density_g_per_cm3": 11.18, "volume_Å3_per_atom": 18.11, "magnetic_order": "none", "formation_energy_with_spin_orbit_eV_per_atom": -0.22, "band_gap_with_spin_orbit_eV": 0.0, "states_at_fermi_level_with_spin_orbit_per_eV_per_atom": 0.77, "dimensions_of_bonding": 3, "is_polar": false, "nearest_neighbours_Å": {"Zn–Zn": 2.52, "Hf–Zn": 2.83}, "neighbours": {"Hf": "7 Zn (4 at 2.83, 1 at 2.86 and 2 at 2.99 Å) and 6 Hf (4 at 3.21 and 2 at 3.29 Å)", "Zn": "2 Zn at 2.52 Å (109° apart) and 7 Hf (4 at 2.83, 1 at 2.86 and 2 at 2.99 Å)"}, "lowest_mixture_of_other_formulas": [{"formula": "Hf6Zn7", "space_group": "R-3m", "share_of_atoms": 0.812, "formation_energy_eV_per_atom": -0.256, "structure_is_from": "OQMD"}, {"formula": "Hf2Zn", "space_group": "I4/mmm", "share_of_atoms": 0.188, "formation_energy_eV_per_atom": -0.202, "structure_is_from": "the Materials Project"}], "energy_above_that_mixture_meV_per_atom": 26}, "notes_on_the_results": {"notes": ["Another structure of this formula, one from the Materials Project in space group Pm-3m, lies 15 meV per atom below the crystal. That structure has a formation energy of −0.235 eV per atom and 17.6 Å³ per atom, and is listed with 2 atoms in its primitive cell. On its own mesh of k-points, that structure's gap is zero in r²SCAN.", "The relaxed crystal is itself among the listed phases, one built by analogy with a form of HfBe.", "No lower state came from starting with parallel or opposed spins."]}, "run_times": {"relaxation_and_ground_state": ["The learned potential PET-MAD, first guess at the structure, which DFT may not use (4 atoms): 9 s on 4 vCPUs (AMD EPYC).", "r²SCAN single point, 14 runs: from 6 s (4 atoms, 480 k-points, light settings) to 21 s (8 atoms, 240 k-points, spin-polarised, light settings) on 4 vCPUs (AMD EPYC), summing to 2.9 min.", "r²SCAN single point, 2 runs (8 atoms, 270 k-points, spin-polarised, light settings): 10 to 12 s each on 16 vCPUs (AMD EPYC).", "r²SCAN relaxation (4 atoms, 576 k-points, 6 steps): 17 s on 4 vCPUs (AMD EPYC).", "r²SCAN relaxation (4 atoms, 2,880 k-points, 6 steps): 20 s on 16 vCPUs (AMD EPYC).", "r²SCAN single point with band energies (4 atoms, 576 k-points, bands at 490 k-points): 14 s on 4 vCPUs (AMD EPYC).", "r²SCAN single point with density of states (4 atoms, 1,944 k-points): 28 s on 4 vCPUs (AMD EPYC).", "r²SCAN+SOC single point with density of states (4 atoms, 1,944 k-points): 25 s on 16 vCPUs (AMD EPYC).", "Together these used 34 vCPU-minutes."]}}